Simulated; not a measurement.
{"formula": "SrCaCuSe3", "space_group": "Cmcm", "property": "orbital make-up of the electronic states", "method": {"name": "r²SCAN+rVV10, with Löwdin's projections of the states", "program": "our DFT code", "known_error": "In our tests on 61 crystals, our DFT code and VASP agreed within 0.05 eV on a centre and 1 point on a share nine times in ten, but another choice of orbitals often changes a share by 10 to 60% of itself, and typically moves a centre by 0.1 eV, or by 0.3 for an early metal's d and 0.7 for a metal's p."}, "notes": ["Our DFT code projects the states on free atoms' orbitals, made orthogonal by Löwdin's method, and our own script averages over energy, so counts and shares are approximate.", "A shell's centre is the mean energy of the middle 80% of its filled states, over all its element's atoms, and its marks are the means around their 10% and 90% points. Its count includes its share of the bonds, so a formally empty shell has one too.", "Energies are from the Fermi level, and states are counted down to −12 eV, or −17 for Se 4p. A shell may have gaps between its marks, so its centre is a mean and needn't be a level. Weight in a distant band can pull a mark far out, and the centre too.", "Densities of states are of both spins, and are converged to about 5%, except beside narrow peaks and in dips. Those at the Fermi level are averaged over about 0.1 eV, so beside a steep edge they take in its tail.", "The rest of the states lies in shells that aren't named, such as most elements' outer s, or in no orbital, as between the atoms. Most metals' empty p shells aren't projected on, so their neighbours' counts and shares take in part of that weight.", "The empty d shells of Sr and Ca are projected on for the shares, and not for the counts.", "The d shells of Sr and Ca are wide enough to take in part of the neighbours' states, so their weight at the Fermi level can be too high.", "These states are calculated without spin–orbit coupling, which would split Se 4p."], "values": {"filled_shells": {"Cu 3d": {"electrons_per_atom": 9.7, "centre_eV": -2.23, "lower_mark_eV": -3.3, "upper_mark_eV": -0.7}, "Se 4p": {"electrons_per_atom": 5.1, "centre_eV": -2.03, "lower_mark_eV": -3.8, "upper_mark_eV": -0.4}}, "states_at_the_fermi_level_per_eV_per_atom": 0.66, "mean_states_per_eV_per_atom_in_ranges_from_the_fermi_level": {"−1.5 to 0 eV": 1.03, "−0.3 to 0 eV": 0.88, "0 to 0.3 eV": 0.46, "0 to 1.5 eV": 0.11}, "shares_at_the_fermi_level_percent": {"Se 4p": 67, "Cu 3d": 25, "Ca 3d": 4, "Sr 4d": 3, "the rest": 3}, "states_at_the_fermi_level_per_eV_per_atom_of_its_element": {"Sr 4d": 0.11, "Ca 3d": 0.14, "Cu 3d": 0.97, "Se 4p": 0.88}}, "structure": {"cell": {"a": 4.094, "b": 13.177, "c": 10.886}, "sites": [["Sr", "4c", 0, 0.2512, 0.25], ["Ca", "4a", 0, 0, 0], ["Cu", "4c", 0, 0.5321, 0.25], ["Se", "4c", 0, 0.9314, 0.25], ["Se", "8f", 0, 0.3541, 0.5744]], "relaxed_in": "r²SCAN+rVV10", "starting_structure": "a calculated one from the Alexandria database"}, "ground_state": {"method": "r²SCAN+rVV10", "program": "our DFT code", "energy_above_hull_meV_per_atom": 94, "magnetic_order": "none"}, "notes_on_the_results": {"notes": ["Within 1.5 eV of the Fermi level the density of states, per eV and atom and averaged over about 0.1 eV, is highest (1.54) at the lower end of that range. Within 1.5 eV of the Fermi level it is lowest (0.000) at the upper end of that range."]}, "run_times": {"this_property": ["Our DFT code, r²SCAN+rVV10 single point with density of states, 2 runs (12 atoms, 324 k-points, 1,734-point k-mesh for the density of states): 63 to 68 s each on 16 vCPUs (AMD EPYC).", "Of these, the runs added for the analysis of the shells (methods run: r²SCAN+rVV10) used 18 vCPU-minutes.", "Of these, the runs added for the analysis of the Fermi level (methods run: r²SCAN+rVV10) used 17 vCPU-minutes.", "A calculation may also rest on runs that weren't added for it."]}}